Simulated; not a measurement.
{"defect": "a dangling bond on Si, backed by two O and one Si", "passivant": "Cl", "place": "1.4 Å into the amorphous SiO₂ from interface 1, strained Si₀.₇₅Ge₀.₂₅(110) under SiO₂", "stack": "SiO₂ on strained Si₀.₇₅Ge₀.₂₅(110)", "series": ["one dangling bond's passivants (at H123, a dangling bond on Si, backed by two O and one Si) in a stack of SiO₂ on strained Si₀.₇₅Ge₀.₂₅(110), by the passivant", "Cl on the dangling bonds in a stack of SiO₂ on strained Si₀.₇₅Ge₀.₂₅(110)", "Cl, at the dangling bond that H123 leaves in a stack of SiO₂ on Si(110), and in stacks of the same bonding, by the channel's share of Ge"], "model": "The clean cell has 231 atoms and is 10.9 × 11.5 Å in the plane. It repeats 19 Å of Si₀.₇₅Ge₀.₂₅ and 12 Å of amorphous SiO₂, with no vacuum. In the plane the Si₀.₇₅Ge₀.₂₅ has r²SCAN's lattice constant of Si (a = 5.444 Å). The alloy has its share of Ge in each plane, at random, but its atoms that bond to the film's anions are all Si, and so are those that bear H. Its band edges are those of a 16-atom cell, which in r²SCAN lay within 0.06 eV (about 10% of the gap) of the mean of six random 64-atom ones. The film is one small, fully bonded network of about 2.3 g/cm³, which stands in for the glass. The channel's atoms with one, two and three bonds to O number 10, 1 and 0 at interface 1, and 10, 0 and 0 at interface 2. The cell has the bonds of a model of SiO₂ on Si(110). That is one of 48 networks that were annealed by switching bonds under a model of springs, with six H atoms on chosen sorts of site. The learned potential PET-MAD relaxed the lowest, and r²SCAN chose among eight for a low energy, a clean gap, a small field in the channel and a usual density. The cell was aged until 47 anneals and pushes with PET-MAD proposed nothing that r²SCAN put 0.01 eV lower. r²SCAN then relaxed its atoms and its period. A real interface has many local structures, and this is only one.", "method": "Plane-wave PAW DFT in our DFT code, with waves that fade out about a cutoff of 510 eV and end at 561, the one k-point (¼, ¼, ¼) and 0.01 eV of Gaussian smearing. The meta-GGA r²SCAN and the screened hybrid HSE06 each relaxed all the atoms, at a fixed lattice. The learned potential PET-MAD, which knows no charge, relaxed 12 starts of the bare defect and 40 with the passivant, and proposed their forms. Rough neutral single points, and then the relaxed states' orbitals, suggested which charges could be stable with the Fermi level between about -1.6 and 2.5 eV on HSE06's scale below. No charge past ±4 was tried, nor past ±2 in a cell that differs from the clean one only by an O atom or an added H. r²SCAN relaxed the likeliest forms, and any that were built by rule, with the charge +1, 0 or −1 when bare and 0 with the passivant. In each charge that the passivated one held, it also relaxed any new form among the lowest two that another learned potential found from those forms and 32 or more distortions. For the passivated defect that search had two rounds, whose starts and forms are counted together, repeats included. The second had more and other distortions, and handed up to twice as many forms to r²SCAN. HSE06 relaxed the lowest of them, and further starts. Each charge's lowest state was then solved again with a free spin and a search for lower electronic states. A charge counts only if it stays at the defect, and its periodic images are removed by this study's own solution of Komsa and Pasquarello's model for layered dielectrics. The single points are only of the charges that HSE06 holds. So small a cell can't show a shallow level. A layer's band edges are calculated apart, in the same functional on a k-mesh, and lined up by the potential at its inner atoms. They are the bulk material's, and lack a thin layer's confinement, though a monolayer's are those of the lone sheet. A crystal's have r²SCAN's shift from spin–orbit coupling, which nothing else has, and a glass's lie in the tails of its bands. No energy has vibrations or temperature.", "known_errors": "Against 10 measured activation energies of H₂'s reaction with dangling bonds and of the H's loss, with zero-point terms, HSE06 was 0.35 eV off on average (16% of their size). That missed our marks, but beat predicting no change between like cases. The others' mean misses were: HISS 0.36 eV (17%), r²SCAN 0.39 eV (18%). At the Si and Ge of a channel, its barriers counted from H₂ in the gas were on average 0.33 eV too low (21%), and its energies to free an H atom 0.48 eV too high (18%). Some of the measured barriers count from H₂ dissolved in the oxide, which could move that first error by 0.1 eV (6%) either way. Those are all in Si, SiGe, SiC or SiO₂, and no other material's, passivant's or step's energy was checked. r²SCAN's anharmonic X–H stretches were on average 2.6% from 12 measured ones, some of them on free surfaces. That failed our check, as it did no better between like cases than predicting no change. Against 10 measured levels of dangling bonds at Si and SiC under SiO₂, HSE06 was 0.58 eV off on average (28% of the gap). That failed our check, as it did no better between like cases than predicting no change. On Si its +1/0 levels were on average 0.31 eV too low (28%), and its 0/−1 levels 0.13 eV too high (12%). On SiC those of a C adatom over a second-layer C, which may not be the measured centre, were 2.01 eV too high (62%). Against 46 measured levels of main-group defects in bulk crystals, placed in the middle of such stacks' channels, HSE06 gave a value for 43, and was 0.13 eV off on average (7% of the gap). That missed our marks, but beat predicting no change between like cases. Against 24 measured levels of transition metals placed likewise, HSE06 was 0.18 eV off on average (13% of the gap). That passed our check. Against 9 measured levels in insulators, which are less surely assigned, HSE06 gave a value for 7, and was 0.54 eV off on average (8% of the insulator's calculated gap), mostly too low. That missed our marks, but beat predicting no change between like cases. Against 36 measured valence offsets at insulators, HSE06 was 0.73 eV off on average (36% of their size), mostly too low. That missed our marks, but beat predicting no change between like cases. HSE06's isotropic hyperfine couplings were a median of 22% from 9 measured ones. That missed our marks, but beat predicting no change between like cases. A 4×4 k-mesh moved r²SCAN's formation energies of seven defects by up to 0.03 eV (about 1%) in a stack on Si that is 12 Å wide, and a Si vacancy's by 0.18 eV (about 5%) in one of 11 Å. The search for forms had one round unless the method says two, and it can miss a lower one, above all in a glass. After one round, a harder search put some charge over 0.1 eV lower in r²SCAN in 18 of 70 random defects, by 0.55 eV on average (19% of those formation energies) and up to 1.3. After two, a third round did so in 8 of 50 others, by 0.47 eV on average (23% of those formation energies) and up to 1.0. A state with fewer than two unpaired electrons had our DFT code's light search for lower electronic states, and its standard one lowered none of 180 such states. In 139 defects, VASP's r²SCAN levels on the same structures differed by 0.02 eV on average (0.8% of the first layer's HSE06 gap). In 73 cases drawn at random, a wider search from another seed found a passivated form over 0.1 eV lower in r²SCAN for 21, by up to 3.44 eV (74% of its binding energy). In 69 cases, VASP's r²SCAN binding energy on the same structures differed by 0.03 eV on average (0.5%).", "notes": ["The stack was built round an H atom at this site, so a larger passivant may have less room than one that was there as the insulator grew.", "In each charge the search preferred forms in which the passivant stays as a cap on that atom. One with other bonds can be lower.", "Bare: The defect may have further levels in its own layer's wider gap, since a charge whose orbital lies in the bands of Si₀.₇₅Ge₀.₂₅ can't be kept on it here.", "Bare: At a level outside the gap of Si₀.₇₅Ge₀.₂₅, one of the two charges would in time give its carrier to those bands. It stays at the defect here, since this thin cell's gap is wider or its own atoms hold it.", "With the passivant: No other charge was run, as no form had an orbital at the defect that could take one in that range. This cell can't show a shallow level.", "With the passivant: The defect may have further levels in its own layer's wider gap, since a charge whose orbital lies in the bands of Si₀.₇₅Ge₀.₂₅ can't be kept on it here."], "conventions": "Edges, levels and orbitals count from each functional's own valence edge of Si₀.₇₅Ge₀.₂₅, where that layer comes nearest to the bare defect. A built-in field makes that edge vary with depth, which moves any energy that changes the charge. A binding energy is what it takes to remove the passivant, and a reaction energy is negative where passivation gives energy off. An energy at an edge or at mid-gap has the Fermi level there in Si₀.₇₅Ge₀.₂₅, and each defect in its lowest held charge. Atoms keep their numbers in the clean stack, added ones follow those, and z runs across the layers. Each near atom is at its periodic image nearest the defect, so a bond may cross the cell's edge. An IAO charge is an atom's charge in our DFT code's intrinsic atomic orbitals.", "band_edges_eV": {"HSE06": {"Si₀.₇₅Ge₀.₂₅": {"valence": 0.0, "conduction": 0.9}, "amorphous SiO₂": {"valence": -3.81, "conduction": 3.66}}, "HISS": {"Si₀.₇₅Ge₀.₂₅": {"valence": 0.0, "conduction": 1.16}, "amorphous SiO₂": {"valence": -4.32, "conduction": 4.22}}, "TASK": {"Si₀.₇₅Ge₀.₂₅": {"valence": 0.0, "conduction": 0.82}, "amorphous SiO₂": {"valence": -3.56, "conduction": 4.94}}, "r²SCAN": {"Si₀.₇₅Ge₀.₂₅": {"valence": 0.0, "conduction": 0.55}, "amorphous SiO₂": {"valence": -3.21, "conduction": 3.16}}, "G₀W₀ from HSE06, in the bulk crystal, on HSE06's scale, with no like correction to the defect's levels": {"known_error": "G₀W₀'s edges aren't shown to be better than the hybrids'. It has no vertex terms or vibrations, its gap of Si is 1.41 eV, or 26% over the 1.12 measured at room temperature, and a start from r²SCAN made seven crystals' gaps 6 to 15% narrower.", "Si₀.₇₅Ge₀.₂₅": {"valence": -0.55, "conduction": 0.61}}}, "binding_energy_eV": {"against a free Cl atom": {"with both in charge 0": {"HSE06": 4.04, "HISS": 4.13, "r²SCAN": 4.2}, "at the valence edge": {"HSE06": 3.69, "HISS": 3.64, "r²SCAN": 4.16}, "at mid-gap": {"HSE06": 4.04, "HISS": 4.13, "r²SCAN": 4.2}, "at the conduction edge": {"HSE06": 4.04, "HISS": 4.13, "r²SCAN": 4.2}}}, "reaction_energy_at_mid-gap_eV": {"exchanging atoms with Cl₂ molecules": {"HSE06": -2.73, "HISS": -2.92, "r²SCAN": -2.91}, "from HCl, giving off 1/2 H₂": {"HSE06": -1.75, "HISS": -1.9, "r²SCAN": -1.94}}, "effect on the gap of Si₀.₇₅Ge₀.₂₅": {"bare, it has a deep level in the gap; with the passivant, it is neutral across the gap": ["HSE06", "HISS", "r²SCAN"]}, "lowest_held_charges_as_the_Fermi_level_rises_through_that_gap": {"bare": {"HSE06": ["+1", "0"], "HISS": ["+1", "0"], "TASK": ["0"], "r²SCAN": ["+1", "0"]}, "passivated": {"HSE06": ["0"], "HISS": ["0"], "r²SCAN": ["0"]}}, "charge_transition_levels_eV": {"bare": {"+1/0": {"HSE06": 0.35, "HISS": 0.49, "TASK": -0.01, "r²SCAN": 0.05}, "0/−1": {"HSE06": 1.23, "HISS": 1.6, "TASK": 1.16, "r²SCAN": 0.96}}, "passivated": "No deep level was found."}, "agreement_of_the_functionals": {"spread_of_the_binding_energy_at_mid-gap": "0.16 eV, or 4% of HSE06's binding energy", "all_give_the_reaction_with_the_elements_one_sign": true, "all_give_one_effect_on_the_gap": true}, "bare_at_mid-gap_in_HSE06": [{"charge": "0", "net_spin_moment_mu_B": 1, "atoms": [{"atom": "Si122", "bonds_angstrom": {"O228": 1.623, "O189": 1.63, "Si113": 2.337}, "bond_angles_degrees": [111.4, 112.2, 114.5], "iao_charge": 1.03, "iao_charge_in_the_clean_stack": 1.2}], "largest_move_of_a_host_atom_angstrom": {"within 5 Å": 0.04, "beyond": 0.02}, "hirshfeld_spins": {"Si122": 0.56, "Si113": 0.13}, "hyperfine_couplings_MHz": [{"atom": "Si122", "isotope": "Si-29", "isotropic": -709.2, "principal_values": [-823.1, -655.8, -648.6]}, {"atom": "Si113", "isotope": "Si-29", "isotropic": -157.4, "principal_values": [-186.9, -146.4, -138.8]}, {"atom": "O189", "isotope": "O-17", "isotropic": -50.6, "principal_values": [-64.8, -44.1, -42.9]}, {"atom": "O228", "isotope": "O-17", "isotropic": -46.8, "principal_values": [-63.7, -39.0, -37.7]}], "localised_orbitals": [{"eV": -0.23, "spin": "up", "filling": 1.0, "share_on_the_near_atoms": 0.67, "largest_shares": {"Si122": 0.37, "Si113": 0.14}}], "included_correction_for_periodic_images_eV": 0.0}], "passivated_in_HSE06": [{"charge": "0", "net_spin_moment_mu_B": 0, "atoms": [{"atom": "Cl232", "bonds_angstrom": {"Si122": 2.033}, "iao_charge": -0.28}, {"atom": "Si122", "bonds_angstrom": {"O228": 1.605, "O189": 1.616, "Cl232": 2.033, "Si113": 2.318}, "bond_angles_degrees": [102.3, 104.1, 108.3, 112.2, 114.2, 114.4], "iao_charge": 1.3, "iao_charge_in_the_clean_stack": 1.2}], "new_bonds_angstrom": {"Si122–Cl232": 2.03}, "largest_move_of_a_host_atom_angstrom": {"within 5 Å": 0.65, "beyond": 0.17}, "included_correction_for_periodic_images_eV": 0.0, "near_atoms_angstrom": {"Cl232": [-0.79, 0.3, 0.56], "Si122": [0.79, -0.3, -0.56], "O228": [1.88, 0.84, -0.25], "O189": [1.27, -1.75, -0.03], "Si113": [-0.01, -0.28, -2.73], "Si154": [2.19, 2.42, -0.45], "O193": [-2.25, 1.93, -1.54], "O202": [-1.55, -2.15, 2.12], "Si118": [-1.26, 1.73, -2.83], "O197": [1.12, 3.22, -1.36], "O163": [-2.34, 0.55, 2.85], "Si157": [2.18, -2.98, -0.56], "Si130": [-2.63, -1.03, 2.59], "Si117": [-1.12, -2.34, -2.9], "H129": [0.54, 0.93, 3.82], "O175": [-3.73, -1.04, 1.38], "Si155": [-3.29, 2.62, -0.53], "O207": [-4.03, 1.45, 0.3], "O226": [3.39, -2.35, -1.4]}}], "run_times": ["r²SCAN relaxation in our DFT code, 10 runs (230 to 231 atoms): 51 to 406 s each on 16 vCPUs (AMD EPYC, Intel Xeon).", "search of the defect's forms with the learned potential PET-MAD, 3 runs (230 to 231 atoms): 223 to 288 s each on 16 vCPUs (AMD EPYC).", "r²SCAN single point with a search for lower states in our DFT code, 5 runs (230 to 231 atoms): 101 to 208 s each on 16 vCPUs (AMD EPYC, Intel Xeon).", "r²SCAN rough single points on the proposed forms in our DFT code, 2 runs (230 to 231 atoms): 65 to 92 s each on 16 vCPUs (AMD EPYC, Intel Xeon 6975P-C).", "HSE06 relaxation in our DFT code, 2 runs (231 atoms): 279 to 354 s each on 16 vCPUs (AMD EPYC).", "HSE06 single point with a search for lower states in our DFT code, 4 runs (230 to 231 atoms): 31 to 48 s each on one H200.", "HSE06 relaxation in our DFT code, 4 runs (230 atoms): 14 to 27 s each on one H200.", "HISS single point with a search for lower states in our DFT code, 4 runs (230 to 231 atoms): 48 to 81 s each on one H200.", "TASK single point with a search for lower states in our DFT code, 4 runs (230 to 231 atoms): 124 to 234 s each on 16 vCPUs (AMD EPYC).", "relaxations with a learned potential, and not DFT, 2 runs (231 atoms): 6 to 9 s each on one shared H100.", "HSE06 single point with a search for lower states in our DFT code (231 atoms): 715 s on 32 vCPUs (AMD EPYC).", "HISS single point with a search for lower states in our DFT code (231 atoms): 1,361 s on 32 vCPUs (AMD EPYC)."]}